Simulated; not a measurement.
{"property": "hyperfine couplings of a paramagnetic defect, as ESR and ENDOR would see them", "host": "4H-SiC", "formula": "SiC", "defect": "Be on a site of Si next to F on a site of C", "symbol": "Be_Si–F_C", "charge": 0, "spin_S": "1/2", "lies_on": "the hexagonal site of Si and the quasi-cubic site of C", "method": "Every coupling is calculated by DFT, and not measured, in the plane-wave PAW program VASP 6.6.1 (a patched build), with the tensors as in Szász, Hornos, Marsman and Gali (Phys. Rev. B 88, 075202). Each is under its method's name: the screened hybrid HSE06; DD-PBE0, an unscreened hybrid with a share of 1/ε∞ = 0.151 of exact exchange (with ε∞ from r²SCAN in our DFT code); the meta-GGA r²SCAN; or the GGA PBEsol. With less exact exchange a trapped carrier tends to spread further. The cell has 160 sites, on r²SCAN's lattice from our DFT code, with the Γ point alone, a cutoff of 400 eV and the PAW files Be_sv, C, F and Si_GW. The starting structure and the spin came from an earlier search over sites, shapes and spins, in r²SCAN and HSE06 in our DFT code. HSE06 relaxed it at that spin, aiming at forces under 0.05 eV/Å. Each method was then made self-consistent at that one structure and spin, from HSE06's orbitals. To show the one k-point's error, which is probably smaller in the hybrids, PBEsol was also run on a 2×2×2 Monkhorst–Pack mesh. The contact term includes VASP's perturbative term for the core's polarisation at C and F, which VASP finds with a GGA's potential in every method. It leaves out the frozen core's polarisation at Si. The calculation is scalar-relativistic, with no spin–orbit coupling, and so has no g shift and no orbital term. It has no vibrations either. Nuclear spins, moments and abundances are from EasySpin's table, after Stone (IAEA INDC(NDS)-0658 and 0650).", "lab_check": "For nuclei other than transition-metal guests' own, the method passed its check against 73 measured couplings of 45 centres: HSE06's median error in a coupling's size was 7%, with 65 within 30%. DD-PBE0's was 7%, r²SCAN's 10% and PBEsol's 19%. HSE06's median error in 16 measured quadrupole couplings' sizes was 8%, and 58 of 71 centres had the point group of their source's model. Signs weren't checked, and many of the measured values were read from abstracts or from others' tables. Another 8 measured centres have no finished calculation.", "known_error": "In tests in HSE06 on a few centres, the largest coupling of the atom with the most spin changed by up to 7% in a cell twice as large (5 centres, in SiC, AlN, Si₃N₄ and HfO₂), by up to 3% with a higher cutoff and finer grids (9 centres), and by under 1% when relaxed further (10). In the first two of those tests, weaker couplings changed by up to 11% and 6%. All of those were at the Γ point. For five more centres in smaller cells of InGaZnO₄, In₂O₃ and ZnO, three of them at a mean-value point, the higher cutoff and finer grids changed none by over 4%. In narrower gaps the spin reaches further, and the errors are larger: for Se⁺ in Si, in PBEsol, 512 sites on a mesh changed the nearest Si's coupling by about 20%, and a weaker one by over a factor of two. Each PAW file was tested on a few small radicals or free ions, against all-electron X2C in PySCF in the same functional, with the coupling's operator by our own code. Each isotope below has VASP's error in a for the worst test with s-like spin, and for the worst with pure p or d spin, whose a comes from polarisation alone, where there was such a test. Those errors are percentages of the all-electron HSE06 value, and a positive one lies on the side away from zero. With p or d spin, much of r²SCAN's and PBEsol's difference from HSE06 in a is this error in the core's treatment, so b and the atoms' spins compare the functionals more fairly. The field gradients weren't tested in that way. Quadrupole couplings of B, Zn, Ga, Ge and In may be somewhat off. Searching 61 defects again, with three times the random moves, found a lower state at 7 of their 183 stable charges (4%).", "definitions": "Couplings are for H = S·A·I, with the state's whole spin S, and include the sign of the isotope's magnetic moment. The isotropic part a is the contact term. The axial part b is half of the dipolar principal value of largest size, so an axial tensor has a + 2b along its axis and a − b across it. At g = 2, 28.0 MHz splits a line by 1 mT. Vzz is the electric field gradient's principal value of largest size, and η is |Vxx − Vyy|/|Vzz|. In the methods other than HSE06, b and Vzz are from the principal values whose axes lie nearest to HSE06's. An atom's spin is the net spin, in electrons, of all the space that is nearer to it than to any other atom, so a vacancy's is shared among its neighbours. The parts by angular momentum are those within its PAW sphere, which misses much of a diffuse orbital and can take in some of a neighbour's. Places are in Å from the defect's middle. They and the axes are in the Cartesian frame of the primitive cell below. A small v is a vacancy.", "notes": ["In the search this charge was never the lowest, at any Fermi level in the gap, so it would be seen only out of equilibrium, as after light or irradiation.", "The quadrupole coupling of Be may be somewhat too large, through its PAW file.", "In r²SCAN the a of Be is a little rough. "], "structure_in_HSE06": {"in_words": "One F lies 0.52 Å from a 4-fold site of C, with 2 Si at 1.85 Å. One Be lies 0.38 Å from a 4-fold site of Si, with 3 C at 1.79 to 1.80 Å. Those two atoms are 2.47 Å apart.", "atoms_as_element_x_y_z_spin": ["F 1.05 -0.36 -0.53 0.11", "Be -1.05 0.36 0.53 0.02", "C -2.28 -0.70 -0.22 0.01", "C -0.74 1.96 -0.23 0.00", "C -0.75 0.18 2.30 0.00", "Si 0.82 -0.66 -2.34 0.03", "Si 2.49 0.30 0.42 0.04", "Si 0.79 -2.71 0.50 0.44"]}, "spin_on_all_atoms_by_element": {"HSE06": {"Be": 0.02, "C": 0.2, "F": 0.11, "Si": 0.67}, "DD-PBE0": {"Be": 0.02, "C": 0.2, "F": 0.11, "Si": 0.66}, "r²SCAN": {"Be": 0.02, "C": 0.19, "F": 0.11, "Si": 0.68}, "PBEsol": {"Be": 0.03, "C": 0.23, "F": 0.1, "Si": 0.64}, "PBEsol on the mesh": {"Be": 0.02, "C": 0.24, "F": 0.1, "Si": 0.64}}, "isotopes": {"¹⁹F": {"I": "1/2", "γ/2π_MHz/T": 40.078, "natural_abundance_percent": 100.0, "tests_on_radicals": {"with s-like spin": {"all_electron_a_in_HSE06_MHz": 999, "VASP's_error_percent": {"HSE06": -1, "r²SCAN": 7, "PBEsol": 0}}, "with pure p spin": {"all_electron_a_in_HSE06_MHz": 153, "VASP's_error_percent": {"HSE06": 32, "r²SCAN": 205, "PBEsol": 59}}, "VASP's_error_in_b_in_HSE06_percent": 1}}, "⁹Be": {"I": "3/2", "γ/2π_MHz/T": -5.983, "Q_barn": 0.0529, "natural_abundance_percent": 100.0, "tests_on_radicals": {"with s-like spin": {"all_electron_a_in_HSE06_MHz": -180, "VASP's_error_percent": {"HSE06": 0, "r²SCAN": -8, "PBEsol": 1}}, "VASP's_error_in_b_in_HSE06_percent": -4}}, "²⁹Si": {"I": "1/2", "γ/2π_MHz/T": -8.465, "natural_abundance_percent": 4.6832, "tests_on_radicals": {"with s-like spin": {"all_electron_a_in_HSE06_MHz": -416, "VASP's_error_percent": {"HSE06": 1, "r²SCAN": -5, "PBEsol": 2}}, "with pure p spin": {"all_electron_a_in_HSE06_MHz": -145, "VASP's_error_percent": {"HSE06": 3, "r²SCAN": -15, "PBEsol": 8}}, "VASP's_error_in_b_in_HSE06_percent": -1}}, "¹³C": {"I": "1/2", "γ/2π_MHz/T": 10.708, "natural_abundance_percent": 1.07, "tests_on_radicals": {"with s-like spin": {"all_electron_a_in_HSE06_MHz": 288, "VASP's_error_percent": {"HSE06": 1, "r²SCAN": 9, "PBEsol": 5}}, "with pure p spin": {"all_electron_a_in_HSE06_MHz": 83.2, "VASP's_error_percent": {"HSE06": 5, "r²SCAN": 40, "PBEsol": 19}}, "VASP's_error_in_b_in_HSE06_percent": 3}}}, "about_the_shells": "No symmetry was imposed on the runs. The approximate point group has those of the crystal's operations that keep the nearby atoms within 0.07 Å (0.2 Å in a flexible network, if its bonds match), and the main spins and their couplings within 15%, in HSE06 or on a mesh if one was run. Spins and tensors are averaged over it, since the supercell and its k-point often have less symmetry than the defect. Where they split like nuclei by more than that, the group found is too low. A shell is the nuclei of one element that lie about as far from the defect's middle and whose principal values match within about 5% of the largest, by symmetry or by chance. Its values are their mean, and its place, neighbours and axis are those of one of them. Only the defect's own atoms, those with the most spin and the most strongly coupled are given, and none that lies nearly as close to the defect's image in the next cell. The values are for one frozen structure, whose spin can be gathered on fewer atoms than ESR finds. A real centre that hops or tunnels between like distortions shows their average, and one on another of the host's sites may differ.", "approximate_point_group": "C1", "shells": [{"nucleus": "¹⁹F", "count": 1, "role": "the defect's own", "place_Å": "1.05 -0.36 -0.53", "from_the_nearest_atom_with_the_most_spin_Å": 2.58, "neighbours": "2 Si at 1.85 Å", "spin_on_each_atom": {"HSE06": 0.112, "DD-PBE0": 0.11, "r²SCAN": 0.11, "PBEsol": 0.105, "PBEsol on the mesh": 0.102}, "spin_in_its_sphere_in_HSE06": {"s": 0.014, "p": 0.02}, "isotropic_a_MHz": {"HSE06": 1444, "DD-PBE0": 1462, "r²SCAN": 1424, "PBEsol": 1504, "PBEsol on the mesh": 1418}, "core's_part_of_a_in_HSE06_MHz": -8.68, "axial_b_MHz": {"HSE06": 58.4, "DD-PBE0": 56.3, "r²SCAN": 60.8, "PBEsol": 49.9, "PBEsol on the mesh": 50.9}, "principal_values_in_HSE06_MHz": [1561, 1389, 1382], "axis_of_b_in_HSE06": "0.05 0.89 -0.45"}, {"nucleus": "⁹Be", "count": 1, "role": "the defect's own", "place_Å": "-1.05 0.36 0.53", "from_the_nearest_atom_with_the_most_spin_Å": 3.58, "neighbours": "3 C at 1.79 to 1.80 Å", "spin_on_each_atom": {"HSE06": 0.021, "DD-PBE0": 0.022, "r²SCAN": 0.019, "PBEsol": 0.026, "PBEsol on the mesh": 0.022}, "spin_in_its_sphere_in_HSE06": {"p": 0.006}, "isotropic_a_MHz": {"HSE06": -0.29, "DD-PBE0": -0.38, "r²SCAN": -0.33, "PBEsol": -0.54, "PBEsol on the mesh": -0.94}, "axial_b_MHz": {"HSE06": -0.39, "DD-PBE0": -0.4, "r²SCAN": -0.36, "PBEsol": -0.43, "PBEsol on the mesh": -0.39}, "principal_values_in_HSE06_MHz": [-1.06, 0.19, 0.0], "axis_of_b_in_HSE06": "0.82 -0.51 -0.25", "quadrupole_coupling_eQVzz/h_MHz": {"HSE06": 2.26, "DD-PBE0": 2.24, "r²SCAN": 2.19, "PBEsol": 2.16, "PBEsol on the mesh": 2.18}, "η_in_HSE06": 0.01}, {"nucleus": "²⁹Si", "count": 1, "role": "the one with the most spin in HSE06", "place_Å": "0.79 -2.71 0.50", "neighbours": "3 C at 1.85 to 1.86 Å", "spin_on_each_atom": {"HSE06": 0.44, "DD-PBE0": 0.42, "r²SCAN": 0.448, "PBEsol": 0.362, "PBEsol on the mesh": 0.365}, "spin_in_its_sphere_in_HSE06": {"s": 0.036, "p": 0.187, "d": 0.001}, "isotropic_a_MHz": {"HSE06": -307, "DD-PBE0": -282, "r²SCAN": -364, "PBEsol": -230, "PBEsol on the mesh": -221}, "axial_b_MHz": {"HSE06": -61.8, "DD-PBE0": -59.5, "r²SCAN": -62.6, "PBEsol": -51.7, "PBEsol on the mesh": -52.6}, "principal_values_in_HSE06_MHz": [-431, -245, -245], "axis_of_b_in_HSE06": "0.01 0.95 -0.31"}, {"nucleus": "²⁹Si", "count": 1, "place_Å": "0.75 -0.70 2.88", "from_the_nearest_atom_with_the_most_spin_Å": 3.12, "neighbours": "4 C at 1.84 to 1.91 Å", "spin_on_each_atom": {"HSE06": 0.016, "DD-PBE0": 0.016, "r²SCAN": 0.015, "PBEsol": 0.016, "PBEsol on the mesh": 0.017}, "spin_in_its_sphere_in_HSE06": {"s": 0.008, "p": 0.003, "d": 0.001}, "isotropic_a_MHz": {"HSE06": -75.0, "DD-PBE0": -76.3, "r²SCAN": -75.6, "PBEsol": -78.3, "PBEsol on the mesh": -81.2}, "axial_b_MHz": {"HSE06": -1.34, "DD-PBE0": -1.3, "r²SCAN": -1.3, "PBEsol": -1.22, "PBEsol on the mesh": -1.19}, "principal_values_in_HSE06_MHz": [-77.7, -73.8, -73.6], "axis_of_b_in_HSE06": "-0.27 0.82 0.51"}, {"nucleus": "²⁹Si", "count": 1, "place_Å": "2.35 -5.17 0.40", "from_the_nearest_atom_with_the_most_spin_Å": 2.92, "neighbours": "4 C at 1.87 to 1.89 Å", "spin_on_each_atom": {"HSE06": 0.027, "DD-PBE0": 0.028, "r²SCAN": 0.026, "PBEsol": 0.027, "PBEsol on the mesh": 0.024}, "spin_in_its_sphere_in_HSE06": {"s": 0.005, "p": 0.004, "d": 0.006}, "isotropic_a_MHz": {"PBEsol": -42.1, "PBEsol on the mesh": -27.3}, "axial_b_MHz": {"HSE06": -2.08, "DD-PBE0": -1.98, "r²SCAN": -2.22, "PBEsol": -1.66, "PBEsol on the mesh": -1.61}, "principal_values_in_HSE06_MHz": [-46.9, -41.3, -39.9], "axis_of_b_in_HSE06": "0.42 0.78 -0.46"}, {"nucleus": "²⁹Si", "count": 1, "place_Å": "-0.75 -5.17 0.40", "from_the_nearest_atom_with_the_most_spin_Å": 2.91, "neighbours": "4 C at 1.88 to 1.89 Å", "spin_on_each_atom": {"HSE06": 0.024, "DD-PBE0": 0.024, "r²SCAN": 0.023, "PBEsol": 0.023, "PBEsol on the mesh": 0.025}, "spin_in_its_sphere_in_HSE06": {"s": 0.004, "p": 0.004, "d": 0.006}, "isotropic_a_MHz": {"HSE06": -35.0, "DD-PBE0": -34.1, "r²SCAN": -36.5, "PBEsol": -31.6, "PBEsol on the mesh": -32.2}, "axial_b_MHz": {"HSE06": -2.06, "DD-PBE0": -1.96, "r²SCAN": -2.2, "PBEsol": -1.66, "PBEsol on the mesh": -1.74}, "principal_values_in_HSE06_MHz": [-39.1, -33.5, -32.3], "axis_of_b_in_HSE06": "-0.43 0.78 -0.45"}, {"nucleus": "¹³C", "count": 1, "place_Å": "-2.29 -6.05 -0.23", "from_the_nearest_atom_with_the_most_spin_Å": 4.6, "neighbours": "4 Si at 1.88 to 1.89 Å", "spin_on_each_atom": {"HSE06": 0.014, "DD-PBE0": 0.015, "r²SCAN": 0.015, "PBEsol": 0.015, "PBEsol on the mesh": 0.016}, "spin_in_its_sphere_in_HSE06": {"s": 0.003, "p": 0.007}, "isotropic_a_MHz": {"HSE06": 17.5, "DD-PBE0": 17.5, "r²SCAN": 18.7, "PBEsol": 17.7, "PBEsol on the mesh": 18.4}, "core's_part_of_a_in_HSE06_MHz": -1.01, "axial_b_MHz": {"HSE06": 1.31, "DD-PBE0": 1.32, "r²SCAN": 1.37, "PBEsol": 1.34, "PBEsol on the mesh": 1.35}, "principal_values_in_HSE06_MHz": [20.1, 16.2, 16.1], "axis_of_b_in_HSE06": "0.64 0.72 0.27"}, {"nucleus": "²⁹Si", "count": 1, "place_Å": "2.49 0.30 0.42", "from_the_nearest_atom_with_the_most_spin_Å": 3.45, "neighbours": "3 C at 1.83 to 1.85 Å and 1 F at 1.85 Å", "spin_on_each_atom": {"HSE06": 0.036, "DD-PBE0": 0.039, "r²SCAN": 0.036, "PBEsol": 0.046, "PBEsol on the mesh": 0.045}, "spin_in_its_sphere_in_HSE06": {"s": 0.001, "p": 0.015}, "isotropic_a_MHz": {"HSE06": -6.69, "DD-PBE0": -7.83, "r²SCAN": -14.1, "PBEsol": -11.0, "PBEsol on the mesh": -12.6}, "axial_b_MHz": {"HSE06": -5.26, "DD-PBE0": -5.83, "r²SCAN": -5.32, "PBEsol": -7.08, "PBEsol on the mesh": -6.78}, "principal_values_in_HSE06_MHz": [-17.2, -1.75, -1.1], "axis_of_b_in_HSE06": "0.79 0.55 0.26"}], "agreement_between_methods": {"about": "Each is against HSE06. The overlap is 1 − Σ|s − s′|/Σ(|s| + |s′|) over all atoms, and is 1 where their spins are the same. The counts and the mean are over the shells above that have a principal value of 5 MHz or more in HSE06, and the mean is of the changes' sizes, in the principal value whose axis lies nearest to that of HSE06's largest.", "DD-PBE0": {"overlap_of_the_atoms'_spins": 0.98, "shells_with_the_same_sign_of_a": "7 of 7", "same_strongest_shell": true, "mean_change_in_the_largest_principal_value_percent": 4}, "r²SCAN": {"overlap_of_the_atoms'_spins": 0.98, "shells_with_the_same_sign_of_a": "7 of 7", "same_strongest_shell": true, "mean_change_in_the_largest_principal_value_percent": 11}, "PBEsol": {"overlap_of_the_atoms'_spins": 0.91, "shells_with_the_same_sign_of_a": "7 of 7", "same_strongest_shell": true, "mean_change_in_the_largest_principal_value_percent": 13}}, "host_crystal": {"space_group": "P6_3mc", "primitive_cell_Å": ["3.0779 0.0000 0.0000", "-1.5390 2.6655 0.0000", "0.0000 0.0000 10.0772"], "supercell_matrix": [[0, 4, 0], [2, -1, -1], [-5, -2, 0]], "nearest_image_Å": 12.3}, "run_times": ["a rough start in PBEsol or PBEsol+U, an HSE06 relaxation, and the couplings in HSE06 and then in the three other methods, and in PBEsol on a mesh, in VASP (160 atoms): 6,540 s on 16 vCPUs (AMD EPYC)."]}